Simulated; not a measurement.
{"formula": "NpBr3", "space_group": "Cmcm", "property": "orbital make-up of the electronic states", "method": {"name": "r²SCAN+rVV10, with Löwdin's projections of the states", "program": "our DFT code", "known_error": "In our tests on 61 crystals, our DFT code and VASP agreed within 0.05 eV on a centre and 1 point on a share nine times in ten, but another choice of orbitals often changes a share by 10 to 60% of itself, and typically moves a centre by 0.1 eV, or by 0.3 for an early metal's d and 0.7 for a metal's p."}, "notes": ["Our DFT code projects the states on free atoms' orbitals, made orthogonal by Löwdin's method, and our own script averages over energy, so counts and shares are approximate.", "A shell's centre is the mean energy of the middle 80% of its filled states, over all its element's atoms, and its marks are the means around their 10% and 90% points. Its count includes its share of the bonds, so a formally empty shell has one too.", "Energies are from the valence-band top, and states are counted down to −12 eV, or −17 for Np 6d and Br 4p. A shell may have gaps between its marks, so its centre is a mean and needn't be a level. Weight in a distant band can pull a mark far out, and the centre too.", "In reality the 5f states of Np are much changed by spin–orbit coupling and by correlation, which are left out, so their figures are only a rough guide.", "The shares of the highest filled and the lowest empty state are means over any states that are degenerate with them. Those within 0.3 eV can differ, since a flatter band nearby can outweigh that state.", "The rest of the states lies in shells that aren't named, such as most elements' outer s, or in no orbital, as between the atoms. Most metals' empty p shells aren't projected on, so their neighbours' counts and shares take in part of that weight.", "The d shell of Np is wide enough to take in part of the neighbours' states, so its weight in the filled states can be too high.", "These states are calculated without spin–orbit coupling, which would split Br 4p.", "The remaining notes are on the crystal's structure and ground state.", "A partly filled 5f shell has several states in r²SCAN, and a calculation can end in one that is up to 0.1 eV per atom above the lowest, with another gap and another ranking of the magnetic orders.", "The ground state's moments on neptunium are the spins alone, without the orbital moments that spin–orbit coupling brings. The real moments on neptunium, and their order, may be quite different, or they may vanish.", "r²SCAN puts the filled 5f levels of neptunium too high and the empty ones too low, so the real gap may be much wider than r²SCAN's, as it was by 1.5 to 2 eV in our tests of three dioxides.", "With spin–orbit coupling a gap in r²SCAN+rVV10 is usually too narrow, so it needn't be nearer the real one than the gap without.", "r²SCAN+rVV10 can choose the wrong magnetic order, or give one to a crystal that really has none."], "caution": "The crystal's structure or ground state is in some doubt; see the notes after the results.", "structure": {"cell": {"a": 4.128, "b": 12.625, "c": 9.15}, "sites": [["Np", "4c", 0, 0.2415, 0.25], ["Br", "4c", 0, 0.5786, 0.25], ["Br", "8f", 0, 0.1449, 0.565]], "relaxed_in": "r²SCAN+rVV10", "starting_structure": "a calculated one from the Materials Project"}, "values": {"filled_shells": {"Np 6d": {"electrons_per_atom": 1.8, "centre_eV": null, "lower_mark_eV": null, "upper_mark_eV": -2.3}, "Np 5f": {"electrons_per_atom": 4.2, "centre_eV": -0.34, "lower_mark_eV": -1.7, "upper_mark_eV": -0.1}, "Br 4p": {"electrons_per_atom": 5.3, "centre_eV": -3.11, "lower_mark_eV": -4.5, "upper_mark_eV": -1.9}}, "shares_within_0.3_eV_of_the_valence_band_top_percent": {"Np 5f": 90, "Br 4p": 8, "Np 6d": 2}, "shares_within_0.3_eV_of_the_conduction_band_bottom_percent": {"Np 5f": 93, "Np 6d": 4, "Br 4p": 3, "the rest": 1}, "shares_of_the_highest_filled_state_percent": {"Np 5f": 84, "Br 4p": 15, "Np 6d": 1}, "shares_of_the_lowest_empty_state_percent": {"Np 5f": 62, "Np 6d": 28, "Br 4p": 5, "the rest": 5}}, "ground_state": {"method": "r²SCAN+rVV10", "program": "our DFT code", "energy_above_hull_meV_per_atom": 8, "magnetic_order": "antiferromagnetic"}, "notes_on_the_results": {"notes": ["Part of Np 6d lies far down, among the s bands, which pull its lower mark down to −15.1 eV, and can pull its centre too, which comes out at −5.06 eV, so neither is given as a value.", "The remaining notes are on the crystal's structure and ground state.", "The crystal lies 8 meV per atom above another structure of this formula, a measured one (COD 1536873) in space group P6_3/m.", "In its magnetic order, a distortion shifts atoms by up to 0.02 Å, which is averaged out in the structure that is given."]}, "run_times": {"this_property": ["Our DFT code, r²SCAN+rVV10 single point with density of states (16 atoms, 147 k-points, 588-point k-mesh for the density of states, spin-polarised): 1.8 min on 16 vCPUs (AMD EPYC)."]}}